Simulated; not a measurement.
{"formula": "FrTiI3", "space_group": "C2/m", "property": "effective masses", "method": {"name": "r²SCAN+U+rVV10 without spin–orbit coupling or phonons, as the bare bands' conductivity masses, averaged over each edge's carriers at 300 K", "program": "The DFT code and BoltzTraP2 26.3.1"}, "notes": ["A carrier's mass is the harmonic mean over directions.", "The distance to the next band is the least at one k-point, among the states within 0.1 eV of the edge.", "The masses are averaged over magnetic domains.", "Spin–orbit coupling on its heavy atoms can change the masses markedly.", "The moments are held in their order, which a real crystal may have lost at 300 K. Another order, even of nearly the same energy, can halve or double a heavy mass.", "Values are capped at 50 mₑ. A heavier mass is only rough, and the interpolation's noise can make it far too light.", "These masses can depend strongly on the U, and with the same U two codes differed by a quarter in one of our tests. Real carriers in such a crystal may hop as small polarons, which are left out.", "The remaining notes are on the crystal's structure and ground state.", "The crystal's structure is within 0.1 Å of space group P6_3/mmc.", "Nearly all the compounds of Fr from which the hull is built are copies of like elements' compounds, so a missing competing phase is likelier than usual.", "In our tests on five chlorides and bromides, the gap in r²SCAN with a U was up to 1.5 eV too narrow.", "r²SCAN+U+rVV10 can choose the wrong magnetic order, or give one to a crystal that really has none.", "With a U, an order of the d orbitals can distort a crystal far more than it really does."], "caution": "Some of these results are doubtful; see the notes after them.", "structure": {"cell": {"a": 14.255, "b": 8.222, "c": 6.936, "beta": 90.25}, "sites": [["Fr", "4i", 0.3328, 0, 0.2506], ["Ti", "2a", 0, 0, 0], ["Ti", "2c", 0, 0, 0.5], ["I", "4i", 0.1659, 0, 0.7522], ["I", "8j", 0.082, 0.2494, 0.2522]], "relaxed_in": "r²SCAN+U+rVV10 (U = 1.4 eV on Ti)", "starting_structure": "a guess, made by putting other elements into another crystal's structure, with its cell estimated from like compounds, by learned potentials and a fit to DFT's volumes"}, "values": {"electron_mass_mₑ": 17, "electron_masses_by_direction_mₑ": {"at 4° from [10−1]": 13, "at 21° from the normal to the ab plane": 16, "along b": 27}, "electron_density_of_states_mass_mₑ": 9.5, "effective_density_of_conduction_states_at_300_K_per_cm3": 7.3e+20, "distance_to_the_next_conduction_band_of_its_spin_eV": 0.0, "hole_mass_mₑ": 8.0, "hole_masses_by_direction_mₑ": {"normal to the bc plane": 3.8, "along b": 11, "along c": "over 50"}, "hole_density_of_states_mass_mₑ": 7.1, "effective_density_of_valence_states_at_300_K_per_cm3": 4.7e+20, "distance_to_the_next_valence_band_of_its_spin_eV": 0.0}, "ground_state": {"method": "r²SCAN+U+rVV10", "program": "dft", "energy_above_hull_meV_per_atom": 0, "magnetic_order": "antiferromagnetic", "kind_of_order_is_decided_in_this_method": false}, "notes_on_the_results": {"notes": ["Holes: 3.76 mₑ normal to the bc plane, 11.0 along b and 61 along c, with a harmonic mean of 8.04. Their density-of-states mass, with all bands and valleys, is 7.08 mₑ. At the edge's own wavevector, the next band of its spin lies 0.11 eV lower. Among the states within 0.1 eV of the edge, that vertical distance falls to zero.", "The magnetic cell is twice as large as the crystal's primitive cell. That folds the bands, so the next band can be the same one, brought from another wavevector.", "The remaining notes are on the crystal's structure and ground state.", "The crystal's relaxation began in space group P6_3/mmc with 10 atoms in the primitive cell, and didn't keep that symmetry.", "The magnetic order is undecided, since the lowest states are too close to rank with confidence.", "The gap depends on the order: in r²SCAN+U+rVV10 and on the same k-points, another state, with a net moment of 2.0 μB per formula unit, has a gap that is 0.13 eV narrower."], "on_the_method": {"known_error": "We have no test on magnets or on bands as narrow as its electrons' and holes', whose masses depend strongly on the functional and the U, and whose real carriers often hop as small polarons."}}, "run_times": {"this_property": ["r²SCAN+U+rVV10 single point with band energies, 5 runs (20 atoms, 72 k-points, spin-polarised): from 2.6 min (bands at 38 k-points) to 14 min (bands at 320 k-points) on 16 vCPUs, summing to 47 min.", "BoltzTraP2, band interpolation and Boltzmann transport (20 atoms, 14 bands, 398 irreducible k-points): 3 s on 4 vCPUs (AMD EPYC).", "Together these used 12 vCPU-hours."]}}